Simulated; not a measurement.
{"formula": "Y8Zn2S", "space_group": "C2/m", "property": "relaxed structure and formation energy", "method": {"name": "r²SCAN", "program": "dft", "known_error": "On alloys and other crystals with few anions or none in our tests, it missed measured formation enthalpies by 0.05 eV per atom and volumes by 1.5% on average. Its competing phases and elements may have used any of our builds. Put on one zero, their energies agreed within 0.13 meV per atom in nine of ten, but about one magnetic run in fifty ended in another state."}, "notes": ["A learned potential took the relaxation's first steps, and DFT finished it. No distortion of lower symmetry was looked for, except any that an order of spins or orbitals brings, so the crystal may be unstable against one.", "The hull is built from a list of measured and predicted phases of these elements, in the same method. Most of those were relaxed by a learned potential and then loosely by DFT, which in a few left the potential's cell as it was.", "In our tests the cohesive energies of 22 transition metals missed by 0.4 eV per atom on average, and a compound carries its elements' errors in proportion.", "The states at the Fermi level are averaged over about 0.1 eV.", "A label such as Y1 counts that element's sites, in the structure's order.", "The formation energy is relative to hcp Y (ferromagnetic in r²SCAN, unlike the real metal; the moments lower that metal by about 40 meV per Y atom), hcp Zn and orthorhombic S₈.", "Our list of phases has no other structure of this formula, so none was compared.", "r²SCAN can give a metal moments that are too large, or that the real one lacks, and can choose the wrong order."], "caution": "Some of these results are doubtful; see the notes after them.", "structure": {"cell": {"a": 17.949, "b": 3.769, "c": 9.166, "beta": 95.61}, "sites": [["Y", "4i", 0.0942, 0, 0.5345], ["Y", "4i", 0.1554, 0, 0.0025], ["Y", "4i", 0.2844, 0, 0.6656], ["Y", "4i", 0.4862, 0, 0.7833], ["Zn", "4i", 0.3311, 0, 0.2407], ["S", "2a", 0, 0, 0]], "relaxed_in": "r²SCAN", "before_relaxation": {"source": "a calculated one from the Alexandria database", "space_group": "C2/m", "cell": {"a": 17.723, "b": 3.752, "c": 9.304, "beta": 96.69}, "sites": [["Y", "4i", 0.0932, 0, 0.5439], ["Y", "4i", 0.1565, 0, 0.0131], ["Y", "4i", 0.2845, 0, 0.6593], ["Y", "4i", 0.4876, 0, 0.7849], ["Zn", "4i", 0.3287, 0, 0.2312], ["S", "2a", 0, 0, 0]]}}, "values": {"formation_energy_eV_per_atom": -0.516, "energy_above_hull_meV_per_atom": 53, "cohesive_energy_eV_per_atom": 4.05, "band_gap_eV": 0.0, "states_at_fermi_level_per_eV_per_atom": 0.55, "unenhanced_sommerfeld_coefficient_mJ_per_K2_per_mol_of_atoms": 1.29, "density_g_per_cm3": 4.7, "volume_Å3_per_atom": 28.05, "magnetic_order": "antiferromagnetic", "kind_of_order_is_decided_in_this_method": false, "net_moment_μB_per_formula_unit": 0.0, "dimensions_of_bonding": 3, "is_polar": false, "nearest_neighbours_Å": {"Y–S": 2.73, "Y–Zn": 2.95}, "neighbours": {"Y1": "2 Zn at 3.01 Å (78° apart) and 10 Y at 3.38 to 3.77 Å", "Y2": "1 S at 2.79 Å, 3 Zn (2 at 2.95 and 1 at 3.66 Å) and 2 Y at 3.65 Å", "Y3": "2 Zn at 2.99 Å (78° apart) and 10 Y at 3.51 to 3.77 Å", "Y4": "2 S at 2.73 Å (87° apart), 1 Zn at 3.31 Å and 9 Y at 3.65 to 3.85 Å", "Zn": "8 Y at 2.95 to 3.66 Å", "S": "6 Y (4 at 2.73 and 2 at 2.79 Å) [SY₆ octahedron]"}, "shortest_distances_of_other_pairs_Å": {"Zn–Zn": 3.77}, "lowest_mixture_of_other_formulas": [{"formula": "Y2Zn", "space_group": "Pnma", "share_of_atoms": 0.409, "formation_energy_eV_per_atom": -0.273, "structure_is_from": "OQMD"}, {"formula": "Y4ZnS2", "space_group": "Cmcm", "share_of_atoms": 0.318, "formation_energy_eV_per_atom": -1.435, "structure_is_from": "Alexandria"}, {"formula": "Y", "share_of_atoms": 0.273}], "energy_above_that_mixture_meV_per_atom": 53}, "notes_on_the_results": {"notes": ["The magnetic order is undecided, since the lowest states are too close to rank with confidence."]}, "run_times": {"relaxation_and_ground_state": ["The learned potential PET-MAD, first guess at the structure, which DFT may not use (11 atoms): 12 s on 4 vCPUs (Intel Xeon).", "r²SCAN single point, 2 runs (11 atoms): 21 s (150 k-points, light settings) and 22 s (36 k-points, spin-polarised) on 4 vCPUs (AMD EPYC).", "r²SCAN single point, 58 runs (spin-polarised): from 16 s to 2.2 min (both of those: 11 atoms, 150 k-points, light settings) on 16 vCPUs (AMD EPYC), summing to 34 min.", "r²SCAN relaxation, 5 runs (spin-polarised): from 29 s (11 atoms, 120 k-points, 5 steps) to 2.4 min (22 atoms, 80 k-points, 5 steps) on 16 vCPUs (AMD EPYC), summing to 5.4 min.", "r²SCAN single point with band energies (11 atoms, 320 k-points, bands at 241 k-points, spin-polarised): 84 s on 16 vCPUs (AMD EPYC).", "Together these used 11 vCPU-hours."]}}